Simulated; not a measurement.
{"film": "amorphous Ga–Zn oxide (Ga:Zn = 5:1)", "defect": "one added H", "method": "Plane-wave PAW DFT in VASP 6.6.1, with the potentials In_d, Ga_d_GW, Zn, O and H, at 450 eV, in a periodic amorphous cell of about 72 metal atoms, made self-consistent at the one k-point (¼, ¼, ¼). Each run begins with a rough one in PBEsol, which in a charged cell gives a BRMIX warning, as it starts from neutral atoms. Every run is a single point at a structure that r²SCAN relaxed in our DFT code, in a cell that a learned potential had quenched. A defect's structure is a minimum from a search about one site. It needn't be the lowest there, nor its charge the stable one. The cell has one defect for about 100 O, and a uniform background cancels any charge. Its O are matched to the perfect film's by the least movement, which also names any vacant site, and a distance from the defect is from the nearest of that site and its H. r²SCAN and LAK are meta-GGAs, and HSE06 is a screened hybrid. A quadrupole coupling, as NMR sees it, is C_Q = eQV_zz/h, where V_zz is the largest principal value in size of the electric field gradient at the nucleus, with the atoms at rest and no spin. η is that tensor's asymmetry, from 0 to 1, and near 1 the sign of C_Q means little. Q is 2.85783 for ²H, −25.58 for ¹⁷O, 772 for ¹¹⁵In, 107 for ⁷¹Ga and 122 for ⁶⁷Zn, in mb (Pyykkö, Mol. Phys. 116, 1328, 2018), the last good to 8%. The cores are frozen, so their polarisation is left out. The atoms described are any H, any hydroxyl's O, the nearest metal to any H on metal and, where electrons are trapped, the nearby metal or pair of metals whose spheres gain most s electrons in r²SCAN. Beside an H, those must also match the metals that hold the electrons in our DFT code. If that leaves no O or no metal, the most changed one is added, which is that within 4 Å whose 1s level the defect moves most, up or down. In, Ga and Zn count as bonded to O within 2.65, 2.35 and 2.5 Å, and to H within 2.45, 2.2 and 2.25, and H to O within 1.3.", "film's_making": "The film is modelled by 8 cubic, periodic and stoichiometric cells of 174 atoms, with no surface and no hydrogen of their own. A learned potential cooled each from a melt, at 10 K/ps from 1,900 to 700 K, at no pressure. r²SCAN relaxed the cells to zero pressure, though a cube keeps a shear stress of about 1 GPa, and aged them: it put a vacancy (neutral, and +2) or a proton at each O, or a hydride beside each metal atom, relaxed, undid that and relaxed again, and kept any form that was over 0.04 eV lower with no O–O or metal–metal bond. A wider search can still find lower ones. A sputtered or ALD film isn't made so, and its structure may differ.", "known_errors": "Against PySCF's r²SCAN with all electrons in 11 small molecules, the gradients at In, Ga and Zn were on average 10 to 12% too small with the usual potentials, and 2 to 4% with semicore ones, which free the next s and p shells. With either they were about 4% too small at O, and 3% too large at H. In four cells of amorphous InGaZnO₄, semicore potentials raised In's by 10%, Ga's by 9% and Zn's by 4%. No value here is corrected for that. In five defects' cells with the usual potentials, a cutoff of 600 eV or four k-points moved an element's in r²SCAN by under 1% on average. No larger cell was tried, and no second code has repeated a film.", "lab_check": "Against seven measured couplings of Zn, Ga and O in crystalline oxides and hydroxides, r²SCAN's median miss was 20%, which misses our bar of 15%, LAK's 20% and HSE06's 18%. r²SCAN's were 20 to 26% too small at three Ga, 43% at the one Zn, and up to 17% too large at three O. With semicore potentials, which we tried afterwards, its median miss was 18%. We found none at In or H, or in a film.", "series": "Quadrupole couplings: added H atoms in amorphous Ga–Zn oxide (Ga:Zn = 5:1)", "cell": {"name": "cell 2, site 115", "atoms_with_no_defect": "Ga60 Zn12 O102", "side_Å": 12.89, "film's_density_g/cm³": 5.2}, "charge": "+1", "hydrogen_is": "a hydroxyl", "atoms_within_4_Å_of_the_defect_or_described_below,_by_their_numbers_in_this_cell,_xyz_in_Å": "H 174: 0.00 0.00 0.00; O 101: -0.96 -0.09 -0.17; O 162: 1.89 0.06 0.15; Ga 21: -1.76 -0.15 1.46; O 156: -0.19 -0.96 2.10; O 106: 0.24 0.33 -2.28; Ga 19: -1.31 1.31 -1.51; Ga 48: 1.72 1.36 -1.13; Ga 58: 0.38 -2.29 0.93; O 115: 0.29 2.43 -0.70; O 127: 0.58 -2.51 -0.89; Ga 13: 0.39 -1.62 -2.60; O 83: 0.72 2.37 2.24; O 164: -2.59 2.12 -0.32; Zn 62: 2.38 1.53 1.83; Ga 7: 3.16 -1.05 0.87; O 135: -2.12 1.27 2.52; O 152: -2.89 -1.62 1.24; O 80: 2.11 -2.49 1.47; Ga 40: 0.28 3.50 0.79; O 147: -2.92 0.18 -2.11", "nuclei": [{"nucleus": "²H of atom 174", "is": "a hydroxyl's H", "neighbours_(and_how_many_O_each_metal_has)": "nearest O at 0.979 and 1.90 Å; its O has Ga at 1.82 Å (4 O), Ga at 1.97 Å (6 O)", "C_Q_MHz": {"r²SCAN": 0.241, "LAK": 0.24, "HSE06": 0.243}, "η": {"r²SCAN": 0.11, "LAK": 0.11, "HSE06": 0.1}}, {"nucleus": "¹⁷O of atom 101", "is": "a hydroxyl's O", "neighbours_(and_how_many_O_each_metal_has)": "Ga at 1.82 Å (4 O), Ga at 1.97 Å (6 O); H at 0.979 Å", "from_the_defect_Å": 0.98, "in_the_perfect_film": "Ga at 1.91 Å (4 O), Ga at 1.93 Å (5 O), Ga at 1.99 Å (5 O)", "moved_from_there_Å": 0.7, "in_the_perfect_film_in_r²SCAN": {"C_Q_MHz": 4.98, "η": 0.66}, "C_Q_MHz": {"r²SCAN": -5.93, "LAK": -6.19, "HSE06": -5.95}, "η": {"r²SCAN": 0.75, "LAK": 0.64, "HSE06": 0.8}}, {"nucleus": "⁷¹Ga of atom 58", "is": "the most changed metal within 4 Å", "neighbours": "O at 1.83, 1.84, 1.85 and 1.86 Å; nearest metal Ga at 3.05 Å", "from_the_defect_Å": 2.5, "in_the_perfect_film": "O at 1.90, 1.91, 1.93, 1.93 and 1.99 Å; nearest metal Ga at 2.92 Å", "moved_from_there_Å": 0.4, "in_the_perfect_film_in_r²SCAN": {"C_Q_MHz": 13.3, "η": 0.43}, "C_Q_MHz": {"r²SCAN": 20.5, "LAK": 20.5, "HSE06": 20.9}, "η": {"r²SCAN": 0.33, "LAK": 0.33, "HSE06": 0.33}}], "other_atoms_within_4_Å": {"columns": "the atom (and its neighbours), its distance from the defect in Å, C_Q in MHz in the perfect film in r²SCAN, the same here in r²SCAN, LAK and HSE06, and η here in r²SCAN", "rows": ["O 162 (Ga2Zn) 1.90 -4.21 -4.56 -4.26 -4.79 0.34", "Ga 21 (4 O, was 5 O) 2.30 -18.7 -20.2 -20.3 -21.2 0.77", "O 156 (Ga3) 2.31 4.10 4.61 4.30 4.78 0.45", "O 106 (Ga3Zn, was Ga2Zn) 2.32 5.00 -2.30 2.26 -2.35 0.98", "Ga 19 (6 O, was 4 O) 2.39 -24.0 17.8 18.0 18.1 0.26", "Ga 48 (5 O, was 4 O) 2.47 -16.9 23.1 23.5 23.8 0.15", "O 115 (Ga3) 2.54 6.02 5.65 5.29 5.83 0.60", "O 127 (Ga3) 2.73 5.02 6.14 5.73 6.38 0.27", "Ga 13 (5 O, was 4 O) 3.09 34.8 9.4 9.4 9.8 0.66", "O 83 (Ga2Zn) 3.34 5.41 5.20 4.82 5.41 0.68", "O 164 (Ga3, was Ga4) 3.36 2.76 4.08 3.84 4.26 0.10", "Zn 62 (5 O, was 4 O) 3.38 40.3 -18.6 -18.7 -19.3 0.92", "Ga 7 (4 O) 3.44 -16.5 -14.9 -14.9 -15.7 0.63", "O 135 (Ga3) 3.53 5.02 -4.95 -4.75 -5.03 0.85", "O 152 (Ga3, was Ga2Zn) 3.54 3.47 4.72 4.43 4.91 0.57", "O 80 (Ga3) 3.58 5.50 5.11 4.75 5.32 0.12", "Ga 40 (4 O) 3.60 14.2 -14.2 -14.5 -14.7 0.89", "O 147 (Ga2Zn) 3.61 2.32 4.87 4.56 5.02 0.11"]}, "run_times": ["r²SCAN ground state, with core levels and field gradients, in VASP, 2 runs (174 to 175 atoms): 493 to 614 s each on 16 vCPUs (AMD EPYC, Intel Xeon).", "LAK ground state, with core levels and field gradients, in VASP (175 atoms): 630 s on 16 vCPUs (AMD EPYC).", "HSE06 ground state, with core levels and field gradients, in VASP (175 atoms): 3,269 s on 16 vCPUs (Intel Xeon)."]}